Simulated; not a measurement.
{"material": "amorphous As₁₇Ag₁₀S₇₃", "nominal_atomic_percent": {"Ag": 10.0, "As": 17.0, "S": 73.0}, "how_its_cells_were_made": "The learned potential PET-MAD-S 1.6 cooled 6 melts of about 100 atoms (starting temperature 1100 to 1200 K) at 12 to 13 K/ps, under 1 GPa and with its pressure corrected to DFT's, to 45% of their starting temperature, and then to 300 K in a few ps. VASP, in r²SCAN+rVV10 without spin, then relaxed each glass's atoms and volume at 0 K. The melts were cooled under a load, which was chosen to bring six trial glasses near their measured densities. So fast a quench leaves more disorder than a real glass has, and the composition may really crystallise or unmix.", "cells": 6, "density": {"method": "The volume that VASP's r²SCAN+rVV10 gave after the learned potential's quench.", "known_error": "It was about 4% under the measured density in 32 chalcogenide glasses and films.", "g_per_cm3": 3.19}, "thermal_conductivity": {"method": "Calculated by the harmonic theory of Allen and Feldman, in r²SCAN+rVV10 without spin, by our plane-wave PAW DFT code. That relaxed each cell's atoms again at its volume, to 0.003 eV/Å, and found its force constants by perturbation theory, at 420 eV and Γ. They were interpolated to 4×4×4 wavevectors. The long-ranged forces of the Born charges are left out in every cell, where the filled and empty levels at that k-point, which may be a defect's, lie within 0.5 eV, and the levels there are smeared by 0.05 eV. A mode's diffusivity sums its couplings to the others by the heat flux, and we gave that sum's delta function a Gaussian's standard deviation of 0.53 to 0.58 meV, which is four spacings of the lower half of the modes. The modes have Bose–Einstein statistics, and the structure is frozen at every temperature. Anharmonicity, the long free paths of sound waves, any electrons' heat and a film's interfaces are left out.", "known_error": "It usually reads low, and it failed its check on changes. For about 35 chalcogenide glasses and films at room temperature, it gave a median of about 0.75 of the measured value, and 0.6 to 1.15 for eight in ten. Most bulk selenides read about 0.7, as did Ge₂Sb₂Te₅, the best-measured film, while one laboratory's films and two Te-rich glasses mostly read high. It followed the changes among bulk Ge–Ga–Se glasses, but among like tellurides it did worse than assuming none. Other temperatures are unchecked, and many such glasses soften or crystallise below 600 K.", "numerical_tests": "In tests on about ten chalcogenide cells, another k-point moved the value at 300 K by up to 4%, and the recommended 500 eV by about 1% at most. Leaving out the Born charges' forces lowered it by 2 to 6%. VASP's force constants, with our own sum, gave 7% more in one cell. Twice the atoms moved GeSe₂'s by −1 ± 3%.", "cautions": ["Some of these results are doubtful; see the notes after them."], "at_300_k_w_per_m_k": 0.185, "its_standard_error_over_the_cells": 0.005, "by_cell_at_300_k_w_per_m_k": {"1": 0.17, "2": 0.202, "3": 0.191, "4": 0.185, "5": 0.184, "6": 0.175}, "thermal_diffusivity_at_300_k_mm2_per_s": 0.121, "by_temperature_w_per_m_k": {"100 K": 0.162, "150 K": 0.175, "200 K": 0.18, "250 K": 0.183, "300 K": 0.185, "400 K": 0.186, "500 K": 0.187, "600 K": 0.187}, "notes_on_the_results": {"cautions": ["In cells 1 and 2, some interpolated modes away from Γ are imaginary, and are left out."]}}, "minimum_thermal_conductivity": {"method": "Cahill and Pohl's formula, for comparison, with the speeds of sound from Voigt's averages of VASP's r²SCAN+rVV10 elastic constants. For those a learned potential proposed how the ions follow a strain.", "known_error": "It reads high. For about 35 chalcogenides, the value at 300 K was a median 1.3 times the measured one, and 1.1 to 2.1 for eight in ten. Such cells' Young's moduli average about 14% under the measured ones, so the speeds are probably a little low.", "longitudinal_and_transverse_speeds_km_per_s": [2.84, 1.47], "at_300_k_w_per_m_k": 0.37, "at_high_temperature_w_per_m_k": 0.38}, "thermodynamics": {"method": "Our harmonic sums over the same r²SCAN+rVV10 modes of our DFT code, at constant volume.", "known_error": "They weren't checked against measurements. They leave out anharmonicity, expansion, the glass transition and the configurational entropy.", "heat_capacity_j_per_g_k": {"100 K": 0.302, "150 K": 0.381, "200 K": 0.429, "250 K": 0.459, "300 K": 0.478, "400 K": 0.499, "500 K": 0.51, "600 K": 0.516}, "vibrational_entropy_at_300_k_j_per_k_and_mole_of_atoms": 34.7, "zero_point_energy_mev_per_atom": 37.8}, "vibrations": {"method": "Our sums over the same harmonic r²SCAN+rVV10 modes and Allen–Feldman diffusivities of our DFT code, with the cells pooled. A participation ratio is 1 where all atoms share a mode's energy equally.", "known_error": "They weren't checked against measurements. In four cells of various glasses, VASP's wavenumbers agreed within about 5 cm⁻¹ (root mean square). So small a cell describes the lowest band poorly, and overstates a localised mode's participation ratio.", "columns": ["per cent of the modes", "their mean diffusivity in mm²/s", "per cent of the conductivity at 300 K", "their mean participation ratio at Γ"], "by_wavenumber_per_cm": {"0 to 50": [12.5, 0.318, 36.5, 0.28], "50 to 100": [19.3, 0.209, 36.6, 0.41], "100 to 150": [13.9, 0.122, 15.1, 0.35], "150 to 200": [10.7, 0.066, 6.1, 0.23], "200 to 250": [9.3, 0.035, 2.7, 0.15], "250 to 300": [7.6, 0.021, 1.3, 0.09], "300 to 350": [8.0, 0.015, 0.9, 0.08], "350 to 400": [6.4, 0.01, 0.5, 0.06], "400 to 450": [4.0, 0.004, 0.1, 0.04], "450 to 500": [5.8, 0.004, 0.1, 0.04], "500 to 550": [2.2, 0.003, 0.0, 0.03], "550 to 600": [0.2, 0.0, 0.0, 0.02], "600 to 650": [0.1, 0.0, 0.0, 0.02]}}, "run_times": ["r²SCAN+rVV10 relaxation, perturbation theory and Allen–Feldman sums in our DFT code, 6 runs (97 to 103 atoms): 612 to 2,152 s each on 16 vCPUs (AMD EPYC)."]}